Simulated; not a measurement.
{"property": "hyperfine couplings of a paramagnetic defect, as ESR and ENDOR would see them", "host": "α-Al₂O₃", "formula": "Al2O3", "defect": "Ge on a site of Al next to Hf on a site of Al", "symbol": "Ge_Al–Hf_Al", "charge": 1, "spin_S": "1/2", "method": "Every coupling is calculated by DFT, and not measured, in the plane-wave PAW program VASP 6.6.1 (a patched build), with the tensors as in Szász, Hornos, Marsman and Gali (Phys. Rev. B 88, 075202). Each is under its method's name: the screened hybrid HSE06; DD-PBE0, an unscreened hybrid with a share of 1/ε∞ = 0.322 of exact exchange (with ε∞ from r²SCAN in our DFT code); the meta-GGA r²SCAN; or the GGA PBEsol. With less exact exchange a trapped carrier tends to spread further. The cell has 190 sites, on r²SCAN's lattice from our DFT code, with the Γ point alone, a cutoff of 400 eV and the PAW files Al_GW, Ge_d_GW, Hf_sv and O. The starting structure and the spin came from an earlier search over sites, shapes and spins, in r²SCAN and HSE06 in our DFT code. HSE06 relaxed it at that spin, aiming at forces under 0.05 eV/Å. Each method was then made self-consistent at that one structure and spin, from HSE06's orbitals. The contact term includes VASP's perturbative term for the core's polarisation at O, which VASP finds with a GGA's potential in every method. It leaves out the frozen core's polarisation at Al, Ge and Hf. No quadrupole coupling is given for Hf, as the field gradient there depends too much on the PAW file or on spin–orbit coupling. The calculation is scalar-relativistic, with no spin–orbit coupling, and so has no g shift and no orbital term. It has no vibrations either. Nuclear spins, moments and abundances are from EasySpin's table, after Stone (IAEA INDC(NDS)-0658 and 0650).", "lab_check": "For nuclei other than transition-metal guests' own, the method passed its check against 73 measured couplings of 45 centres: HSE06's median error in a coupling's size was 7%, with 65 within 30%. DD-PBE0's was 7%, r²SCAN's 10% and PBEsol's 19%. HSE06's median error in 16 measured quadrupole couplings' sizes was 8%, and 58 of 71 centres had the point group of their source's model. Signs weren't checked, and many of the measured values were read from abstracts or from others' tables. Another 8 measured centres have no finished calculation.", "known_error": "In tests in HSE06 on a few centres, the largest coupling of the atom with the most spin changed by up to 7% in a cell twice as large (5 centres, in SiC, AlN, Si₃N₄ and HfO₂), by up to 3% with a higher cutoff and finer grids (9 centres), and by under 1% when relaxed further (10). In the first two of those tests, weaker couplings changed by up to 11% and 6%. All of those were at the Γ point. For five more centres in smaller cells of InGaZnO₄, In₂O₃ and ZnO, three of them at a mean-value point, the higher cutoff and finer grids changed none by over 4%. In narrower gaps the spin reaches further, and the errors are larger: for Se⁺ in Si, in PBEsol, 512 sites on a mesh changed the nearest Si's coupling by about 20%, and a weaker one by over a factor of two. Each PAW file was tested on a few small radicals or free ions, against all-electron X2C in PySCF in the same functional, with the coupling's operator by our own code. Each isotope below has VASP's error in a for the worst test with s-like spin, and for the worst with pure p or d spin, whose a comes from polarisation alone, where there was such a test. Those errors are percentages of the all-electron HSE06 value, and a positive one lies on the side away from zero. With p or d spin, much of r²SCAN's and PBEsol's difference from HSE06 in a is this error in the core's treatment, so b and the atoms' spins compare the functionals more fairly. The field gradients weren't tested in that way. Quadrupole couplings of B, Zn, Ga, Ge and In may be somewhat off. Searching 61 defects again, with three times the random moves, found a lower state at 7 of their 183 stable charges (4%).", "definitions": "Couplings are for H = S·A·I, with the state's whole spin S, and include the sign of the isotope's magnetic moment. The isotropic part a is the contact term. The axial part b is half of the dipolar principal value of largest size, so an axial tensor has a + 2b along its axis and a − b across it. At g = 2, 28.0 MHz splits a line by 1 mT. Vzz is the electric field gradient's principal value of largest size, and η is |Vxx − Vyy|/|Vzz|. In the methods other than HSE06, b and Vzz are from the principal values whose axes lie nearest to HSE06's. An atom's spin is the net spin, in electrons, of all the space that is nearer to it than to any other atom, so a vacancy's is shared among its neighbours. The parts by angular momentum are those within its PAW sphere, which misses much of a diffuse orbital and can take in some of a neighbour's. Places are in Å from the defect's middle. They and the axes are in the Cartesian frame of the primitive cell below. A small v is a vacancy.", "notes": ["In the search this charge was never the lowest, at any Fermi level in the gap, so it would be seen only out of equilibrium, as after light or irradiation.", "The quadrupole coupling of Al may be somewhat too small, through its PAW file."], "structure_in_HSE06": {"in_words": "One Hf lies on a 6-fold site of Al, with 6 O at 2.03 to 2.06 Å. One Ge lies on a 6-fold site of Al, with 6 O at 1.83 to 2.35 Å. Those two atoms are 2.78 Å apart.", "atoms_as_element_x_y_z_spin": ["Hf 0.00 0.00 1.39 0.02", "Ge 0.00 0.00 -1.39 0.40", "O -0.94 1.42 -2.05 0.06", "O 1.70 0.11 -2.05 0.06", "O -0.76 -1.53 -2.05 0.06", "O 1.77 -0.12 2.38 0.00", "O -0.99 -1.47 2.38 0.00", "O -0.78 1.59 2.38 0.00", "O 0.85 -1.47 0.22 0.11", "O 0.85 1.48 0.22 0.11", "O -1.70 0.00 0.22 0.11"]}, "spin_on_all_atoms_by_element": {"HSE06": {"Al": 0.02, "Ge": 0.4, "Hf": 0.02, "O": 0.56}, "DD-PBE0": {"Al": 0.01, "Ge": 0.41, "Hf": 0.02, "O": 0.56}, "r²SCAN": {"Al": 0.02, "Ge": 0.4, "Hf": 0.02, "O": 0.56}, "PBEsol": {"Al": 0.03, "Ge": 0.36, "Hf": 0.02, "O": 0.58}}, "isotopes": {"⁷³Ge": {"I": "9/2", "γ/2π_MHz/T": -1.49, "Q_barn": -0.19, "natural_abundance_percent": 7.73, "tests_on_radicals": {"with s-like spin": {"all_electron_a_in_HSE06_MHz": -209, "VASP's_error_percent": {"HSE06": -3, "r²SCAN": -4, "PBEsol": 0}}, "with pure p spin": {"all_electron_a_in_HSE06_MHz": -60.2, "VASP's_error_percent": {"HSE06": -12, "r²SCAN": -18, "PBEsol": 1}}, "VASP's_error_in_b_in_HSE06_percent": -1}}, "¹⁷⁷Hf": {"I": "7/2", "γ/2π_MHz/T": 1.728, "Q_barn": 3.37, "natural_abundance_percent": 18.6, "tests_on_radicals": {"with pure d spin": "none", "with s-like spin": {"all_electron_a_in_HSE06_MHz": 511, "VASP's_error_percent": {"HSE06": 10, "r²SCAN": 10, "PBEsol": 12}}, "VASP's_error_in_b_in_HSE06_percent": -7}}, "¹⁷O": {"I": "5/2", "γ/2π_MHz/T": -5.774, "Q_barn": -0.0256, "natural_abundance_percent": 0.038, "tests_on_radicals": {"with s-like spin": {"all_electron_a_in_HSE06_MHz": -275, "VASP's_error_percent": {"HSE06": 3, "r²SCAN": 15, "PBEsol": 6}}, "with pure p spin": {"all_electron_a_in_HSE06_MHz": -58.8, "VASP's_error_percent": {"HSE06": 5, "r²SCAN": 69, "PBEsol": 19}}, "VASP's_error_in_b_in_HSE06_percent": 2}}, "²⁷Al": {"I": "5/2", "γ/2π_MHz/T": 11.103, "Q_barn": 0.1466, "natural_abundance_percent": 100.0, "tests_on_radicals": {"with s-like spin": {"all_electron_a_in_HSE06_MHz": 640, "VASP's_error_percent": {"HSE06": -1, "r²SCAN": -5, "PBEsol": 0}}, "with pure p spin": {"all_electron_a_in_HSE06_MHz": -118, "VASP's_error_percent": {"HSE06": 4, "r²SCAN": 11, "PBEsol": -4}}, "VASP's_error_in_b_in_HSE06_percent": 0}}}, "about_the_shells": "No symmetry was imposed on the runs. The approximate point group has those of the crystal's operations that keep the nearby atoms within 0.07 Å (0.2 Å in a flexible network, if its bonds match), and the main spins and their couplings within 15%, in HSE06 or on a mesh if one was run. Spins and tensors are averaged over it, since the supercell and its k-point often have less symmetry than the defect. Where they split like nuclei by more than that, the group found is too low. A shell is the nuclei of one element that lie about as far from the defect's middle and whose principal values match within about 5% of the largest, by symmetry or by chance. Its values are their mean, and its place, neighbours and axis are those of one of them. Only the defect's own atoms, those with the most spin and the most strongly coupled are given, and none that lies nearly as close to the defect's image in the next cell. The values are for one frozen structure, whose spin can be gathered on fewer atoms than ESR finds. A real centre that hops or tunnels between like distortions shows their average, and one on another of the host's sites may differ.", "approximate_point_group": "C3", "shells": [{"nucleus": "⁷³Ge", "count": 1, "role": "the defect's own and the one with the most spin in HSE06", "place_Å": "0.00 0.00 -1.39", "neighbours": "3 O at 1.83 Å", "spin_on_each_atom": {"HSE06": 0.402, "DD-PBE0": 0.408, "r²SCAN": 0.398, "PBEsol": 0.365}, "spin_in_its_sphere_in_HSE06": {"s": 0.291, "p": 0.106, "d": 0.004}, "isotropic_a_MHz": {"HSE06": -1096, "DD-PBE0": -1111, "r²SCAN": -1080, "PBEsol": -1036}, "axial_b_MHz": {"HSE06": -13.0, "DD-PBE0": -13.8, "r²SCAN": -12.7, "PBEsol": -10.0}, "principal_values_in_HSE06_MHz": [-1122, -1083, -1083], "axis_of_b_in_HSE06": "0.00 0.00 1.00", "quadrupole_coupling_eQVzz/h_MHz": {"HSE06": 14.4, "DD-PBE0": 16.5, "r²SCAN": 15.9, "PBEsol": 6.74}, "η_in_HSE06": 0.0}, {"nucleus": "¹⁷⁷Hf", "count": 1, "role": "the defect's own", "place_Å": "0.00 0.00 1.39", "from_the_nearest_atom_with_the_most_spin_Å": 2.78, "neighbours": "6 O at 2.03 to 2.06 Å", "spin_on_each_atom": {"HSE06": 0.022, "DD-PBE0": 0.021, "r²SCAN": 0.021, "PBEsol": 0.024}, "spin_in_its_sphere_in_HSE06": {"d": 0.014}, "isotropic_a_MHz": {"HSE06": -15.1, "DD-PBE0": -16.4, "r²SCAN": -18.7, "PBEsol": -9.62}, "axial_b_MHz": {"HSE06": 0.43, "DD-PBE0": 0.39, "r²SCAN": 0.5, "PBEsol": 0.62}, "principal_values_in_HSE06_MHz": [-15.5, -15.5, -14.2], "axis_of_b_in_HSE06": "0.00 0.00 1.00"}, {"nucleus": "¹⁷O", "count": 3, "place_Å": "-1.70 0.00 0.22", "from_the_nearest_atom_with_the_most_spin_Å": 2.34, "neighbours": "2 Al at 1.83 Å and 1 Hf at 2.06 Å", "spin_on_each_atom": {"HSE06": 0.113, "DD-PBE0": 0.113, "r²SCAN": 0.113, "PBEsol": 0.113}, "spin_in_its_sphere_in_HSE06": {"s": 0.009, "p": 0.087}, "isotropic_a_MHz": {"HSE06": -76.9, "DD-PBE0": -80.4, "r²SCAN": -81.4, "PBEsol": -64.3}, "core's_part_of_a_in_HSE06_MHz": 14.2, "axial_b_MHz": {"HSE06": -18.2, "DD-PBE0": -18.4, "r²SCAN": -18.5, "PBEsol": -17.5}, "principal_values_in_HSE06_MHz": [-113, -58.8, -58.6], "axis_of_b_in_HSE06": "0.77 -0.10 -0.63", "quadrupole_coupling_eQVzz/h_MHz": {"HSE06": -2.49, "DD-PBE0": -2.52, "r²SCAN": -2.36, "PBEsol": -2.26}, "η_in_HSE06": 0.88}, {"nucleus": "¹⁷O", "count": 3, "place_Å": "-0.94 1.42 -2.05", "from_the_nearest_atom_with_the_most_spin_Å": 1.83, "neighbours": "1 Ge at 1.83 Å and 3 Al at 1.88 to 2.05 Å", "spin_on_each_atom": {"HSE06": 0.063, "DD-PBE0": 0.062, "r²SCAN": 0.062, "PBEsol": 0.066}, "spin_in_its_sphere_in_HSE06": {"s": 0.007, "p": 0.05}, "isotropic_a_MHz": {"HSE06": -65.7, "DD-PBE0": -65.7, "r²SCAN": -66.9, "PBEsol": -66.9}, "core's_part_of_a_in_HSE06_MHz": 7.79, "axial_b_MHz": {"HSE06": -11.0, "DD-PBE0": -11.0, "r²SCAN": -11.0, "PBEsol": -10.9}, "principal_values_in_HSE06_MHz": [-87.7, -54.8, -54.6], "axis_of_b_in_HSE06": "-0.50 0.72 -0.48", "quadrupole_coupling_eQVzz/h_MHz": {"HSE06": -3.83, "DD-PBE0": -3.87, "r²SCAN": -3.75, "PBEsol": -3.6}, "η_in_HSE06": 0.77}, {"nucleus": "²⁷Al", "count": 3, "place_Å": "0.01 2.88 1.03", "from_the_nearest_atom_with_the_most_spin_Å": 3.77, "neighbours": "6 O at 1.81 to 2.03 Å", "spin_on_each_atom": {"HSE06": 0.003, "DD-PBE0": 0.003, "r²SCAN": 0.003, "PBEsol": 0.003}, "spin_in_its_sphere_in_HSE06": {"s": 0.001, "p": 0.001, "d": 0.001}, "isotropic_a_MHz": {"HSE06": 7.61, "DD-PBE0": 7.09, "r²SCAN": 7.72, "PBEsol": 9.57}, "axial_b_MHz": {"HSE06": 0.9, "DD-PBE0": 0.89, "r²SCAN": 0.9, "PBEsol": 0.91}, "principal_values_in_HSE06_MHz": [9.42, 6.92, 6.5], "axis_of_b_in_HSE06": "-0.57 0.76 0.31", "quadrupole_coupling_eQVzz/h_MHz": {"HSE06": 3.67, "DD-PBE0": 3.71, "r²SCAN": 3.5, "PBEsol": 3.48}, "η_in_HSE06": 0.87}, {"nucleus": "²⁷Al", "count": 3, "place_Å": "-2.40 1.39 -3.35", "from_the_nearest_atom_with_the_most_spin_Å": 3.4, "neighbours": "6 O at 1.83 to 1.98 Å", "spin_on_each_atom": {"HSE06": 0.002, "DD-PBE0": 0.002, "r²SCAN": 0.002, "PBEsol": 0.003}, "spin_in_its_sphere_in_HSE06": {"s": 0.001, "p": 0.001, "d": 0.001}, "isotropic_a_MHz": {"HSE06": 4.95, "DD-PBE0": 4.59, "r²SCAN": 4.98, "PBEsol": 6.5}, "axial_b_MHz": {"HSE06": 0.7, "DD-PBE0": 0.69, "r²SCAN": 0.69, "PBEsol": 0.72}, "principal_values_in_HSE06_MHz": [6.35, 4.33, 4.17], "axis_of_b_in_HSE06": "0.74 0.01 0.68", "quadrupole_coupling_eQVzz/h_MHz": {"HSE06": 2.9, "DD-PBE0": 2.94, "r²SCAN": 2.75, "PBEsol": 2.76}, "η_in_HSE06": 0.59}, {"nucleus": "¹⁷O", "count": 3, "place_Å": "-3.15 -0.13 2.38", "from_the_nearest_atom_with_the_most_spin_Å": 4.91, "neighbours": "4 Al at 1.86 to 1.98 Å", "spin_on_each_atom": {"HSE06": 0.005, "DD-PBE0": 0.004, "r²SCAN": 0.005, "PBEsol": 0.006}, "spin_in_its_sphere_in_HSE06": {"p": 0.003}, "isotropic_a_MHz": {"HSE06": -3.63, "DD-PBE0": -3.49, "r²SCAN": -4.24, "PBEsol": -4.42}, "core's_part_of_a_in_HSE06_MHz": 0.55, "axial_b_MHz": {"HSE06": -0.84, "DD-PBE0": -0.8, "r²SCAN": -0.95, "PBEsol": -1.02}, "principal_values_in_HSE06_MHz": [-5.31, -2.8, -2.79], "axis_of_b_in_HSE06": "-0.56 -0.05 0.83", "quadrupole_coupling_eQVzz/h_MHz": {"HSE06": 2.88, "DD-PBE0": 2.9, "r²SCAN": 2.77, "PBEsol": 2.69}, "η_in_HSE06": 0.43}, {"nucleus": "²⁷Al", "count": 3, "place_Å": "-2.46 1.40 -0.66", "from_the_nearest_atom_with_the_most_spin_Å": 2.92, "neighbours": "6 O at 1.83 to 2.05 Å", "spin_on_each_atom": {"HSE06": -0.001, "DD-PBE0": -0.001, "r²SCAN": -0.001, "PBEsol": -0.001}, "spin_in_its_sphere_in_HSE06": {"p": -0.001}, "isotropic_a_MHz": {"HSE06": -4.19, "DD-PBE0": -4.31, "r²SCAN": -4.21, "PBEsol": -4.05}, "axial_b_MHz": {"HSE06": 0.48, "DD-PBE0": 0.49, "r²SCAN": 0.48, "PBEsol": 0.45}, "principal_values_in_HSE06_MHz": [-4.88, -4.47, -3.22], "axis_of_b_in_HSE06": "0.84 -0.54 -0.01", "quadrupole_coupling_eQVzz/h_MHz": {"HSE06": 3.42, "DD-PBE0": 3.46, "r²SCAN": 3.26, "PBEsol": 3.23}, "η_in_HSE06": 0.97}], "agreement_between_methods": {"about": "Each is against HSE06. The overlap is 1 − Σ|s − s′|/Σ(|s| + |s′|) over all atoms, and is 1 where their spins are the same. The counts and the mean are over the shells above that have a principal value of 5 MHz or more in HSE06, and the mean is of the changes' sizes, in the principal value whose axis lies nearest to that of HSE06's largest.", "DD-PBE0": {"overlap_of_the_atoms'_spins": 0.99, "shells_with_the_same_sign_of_a": "7 of 7", "same_strongest_shell": true, "mean_change_in_the_largest_principal_value_percent": 4}, "r²SCAN": {"overlap_of_the_atoms'_spins": 0.99, "shells_with_the_same_sign_of_a": "7 of 7", "same_strongest_shell": true, "mean_change_in_the_largest_principal_value_percent": 7}, "PBEsol": {"overlap_of_the_atoms'_spins": 0.96, "shells_with_the_same_sign_of_a": "7 of 7", "same_strongest_shell": true, "mean_change_in_the_largest_principal_value_percent": 17}}, "host_crystal": {"space_group": "R-3c", "primitive_cell_Å": ["-4.7596 0.0000 0.0000", "2.3798 -4.1219 0.0000", "-2.3798 1.3740 4.3321"], "supercell_matrix": [[-2, -3, -1], [0, 2, -1], [3, 0, -1]], "nearest_image_Å": 12.7}, "run_times": ["a rough start in PBEsol or PBEsol+U, an HSE06 relaxation, and the couplings in HSE06 and then in the three other methods, in VASP (190 atoms): 3,547 s on 16 vCPUs (AMD EPYC)."]}